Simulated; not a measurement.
{"series": "A surface atom desorbs with its end groups (the surface: Si(100)-(2×1), with one X on each dimer atom; the site: 1; the atom's end groups: X₂; the atom's bonds to the solid: 2; the earlier steps: 1 × X₂; the atom's replaced neighbours: 3 Ge; what leaves with it: X₂)", "what_changes": "the halogen X", "about": "These values are gathered from the members' own records, and the series may have further members that aren't given here. A pair of members is compared in the methods that have both. The methods disagree on it if two put it in opposite orders, each by more than any stated margin, and it's otherwise too close to tell if one is within that margin. Signs are counted likewise. A percentage is null where the mean size is within the margin. Agreement between methods doesn't show that they're right.", "quantities": [{"quantity": "the largest rise on the whole way from the reactants to the products, any desorption included, in eV", "methods_and_checks": [{"for": ["F"], "about": "Plane-wave PAW DFT on slabs in the DFT code, with no zero-point terms. A learned potential proposed the structures, r²SCAN+rVV10 converged them, and any other method is a single point on those. Against seven measured activation energies of eliminations from silanes, halodisilanes and germanes in the gas, r²SCAN+rVV10 with zero-point terms was off by 0.18 eV on average (8%), and missed our mark on the changes between like reactions (0.28 eV off, or about 100% of their mean size). On those molecules ωB97M-V (7%) and CCSD(T) (5%) met our marks. Taking SiF₂, SiCl₂, GeCl₂ or GeBr₂ out of a whole dimer on a perfect (100) terrace needed about twice the energy that their measured desorption temperatures imply (2.1 eV or 93% more, for an assumed prefactor of 10¹⁴ per second), which missed our mark, so a real face probably loses them by another route. RPBE has no dispersion term, so can put a state that dispersion binds, as it does a large adsorbed molecule, far too high. The methods' agreement is therefore also counted without it. A value “on a cluster” is a hybrid's on the slab, corrected to the named method on a cluster that is cut from it, and so isn't independent of that hybrid's."}, {"for": ["Cl"], "about": "Plane-wave PAW DFT on slabs in the DFT code, with no zero-point terms. A learned potential proposed the structures, r²SCAN+rVV10 converged them, and any other method is a single point on those. Against seven measured activation energies of eliminations from silanes, halodisilanes and germanes in the gas, r²SCAN+rVV10 with zero-point terms was off by 0.18 eV on average (8%), and missed our mark on the changes between like reactions (0.28 eV off, or about 100% of their mean size). On those molecules ωB97M-V (7%) and CCSD(T) (5%) met our marks. Taking SiF₂, SiCl₂, GeCl₂ or GeBr₂ out of a whole dimer on a perfect (100) terrace needed about twice the energy that their measured desorption temperatures imply (2.1 eV or 93% more, for an assumed prefactor of 10¹⁴ per second), which missed our mark, so a real face probably loses them by another route. RPBE has no dispersion term, so can put a state that dispersion binds, as it does a large adsorbed molecule, far too high. The methods' agreement is therefore also counted without it."}], "members": [{"member": "F", "note": "No saddle was found. Its own record lists a doubt.", "r²SCAN+rVV10": 2.98, "HSE06-D3(BJ)": 2.97, "rev-vdW-DF2": 2.23, "RPBE": 1.63, "ωB97M-V on a cluster": 2.84}, {"member": "Cl", "note": "Its own record lists a doubt. Its layer is crowded, and the value includes that strain or its relief.", "r²SCAN+rVV10": 1.33, "HSE06-D3(BJ)": 1.54, "rev-vdW-DF2": 0.85, "RPBE": 0.01}], "agreement": {"margin": 0.03, "all methods but RPBE and ωB97M-V on a cluster": {"on_each_member's_sign": {"agree": 2, "disagree": 0}, "on_each_pair's_order": {"agree": 1, "disagree": 0}}, "all methods": {"on_each_member's_sign": {"agree": 1, "disagree": 0, "too_close_to_tell": 1}, "on_each_pair's_order": {"agree": 1, "disagree": 0}}, "HSE06-D3(BJ) against r²SCAN+rVV10": {"on_each_member's_sign": {"agree": 2, "disagree": 0}, "on_each_pair's_order": {"agree": 1, "disagree": 0}, "mean_difference": 0.1, "mean_absolute_difference_as_percent_of_the_mean_size": 5.1, "mean_absolute_difference_in_changes_between_members_as_percent_of_their_mean_size": 13.3}, "rev-vdW-DF2 against r²SCAN+rVV10": {"on_each_member's_sign": {"agree": 2, "disagree": 0}, "on_each_pair's_order": {"agree": 1, "disagree": 0}, "mean_difference": -0.615, "mean_absolute_difference_as_percent_of_the_mean_size": 28.5, "mean_absolute_difference_in_changes_between_members_as_percent_of_their_mean_size": 16.4}, "RPBE against r²SCAN+rVV10": {"on_each_member's_sign": {"agree": 1, "disagree": 0, "too_close_to_tell": 1}, "on_each_pair's_order": {"agree": 1, "disagree": 0}, "mean_difference": -1.33, "mean_absolute_difference_as_percent_of_the_mean_size": 61.9, "mean_absolute_difference_in_changes_between_members_as_percent_of_their_mean_size": 1.8}}}, {"quantity": "the reaction energy, in eV", "methods_and_checks": [{"for": ["F"], "about": "Plane-wave PAW DFT on slabs in the DFT code, with no zero-point terms. A learned potential proposed the structures, r²SCAN+rVV10 converged them, and any other method is a single point on those. Against seven measured activation energies of eliminations from silanes, halodisilanes and germanes in the gas, r²SCAN+rVV10 with zero-point terms was off by 0.18 eV on average (8%), and missed our mark on the changes between like reactions (0.28 eV off, or about 100% of their mean size). On those molecules ωB97M-V (7%) and CCSD(T) (5%) met our marks. Taking SiF₂, SiCl₂, GeCl₂ or GeBr₂ out of a whole dimer on a perfect (100) terrace needed about twice the energy that their measured desorption temperatures imply (2.1 eV or 93% more, for an assumed prefactor of 10¹⁴ per second), which missed our mark, so a real face probably loses them by another route. RPBE has no dispersion term, so can put a state that dispersion binds, as it does a large adsorbed molecule, far too high. The methods' agreement is therefore also counted without it. A value “on a cluster” is a hybrid's on the slab, corrected to the named method on a cluster that is cut from it, and so isn't independent of that hybrid's."}, {"for": ["Cl"], "about": "Plane-wave PAW DFT on slabs in the DFT code, with no zero-point terms. A learned potential proposed the structures, r²SCAN+rVV10 converged them, and any other method is a single point on those. Against seven measured activation energies of eliminations from silanes, halodisilanes and germanes in the gas, r²SCAN+rVV10 with zero-point terms was off by 0.18 eV on average (8%), and missed our mark on the changes between like reactions (0.28 eV off, or about 100% of their mean size). On those molecules ωB97M-V (7%) and CCSD(T) (5%) met our marks. Taking SiF₂, SiCl₂, GeCl₂ or GeBr₂ out of a whole dimer on a perfect (100) terrace needed about twice the energy that their measured desorption temperatures imply (2.1 eV or 93% more, for an assumed prefactor of 10¹⁴ per second), which missed our mark, so a real face probably loses them by another route. RPBE has no dispersion term, so can put a state that dispersion binds, as it does a large adsorbed molecule, far too high. The methods' agreement is therefore also counted without it."}], "members": [{"member": "F", "note": "Its own record lists a doubt.", "r²SCAN+rVV10": 2.98, "HSE06-D3(BJ)": 2.97, "rev-vdW-DF2": 2.23, "RPBE": 1.5, "ωB97M-V on a cluster": 2.84}, {"member": "Cl", "note": "Its own record lists a doubt. Its layer is crowded, and the value includes that strain or its relief.", "r²SCAN+rVV10": 1.33, "HSE06-D3(BJ)": 1.54, "rev-vdW-DF2": 0.85, "RPBE": -0.67}], "agreement": {"margin": 0.03, "all methods but RPBE and ωB97M-V on a cluster": {"on_each_member's_sign": {"agree": 2, "disagree": 0}, "on_each_pair's_order": {"agree": 1, "disagree": 0}}, "all methods": {"on_each_member's_sign": {"agree": 1, "disagree": 1}, "on_each_pair's_order": {"agree": 1, "disagree": 0}}, "HSE06-D3(BJ) against r²SCAN+rVV10": {"on_each_member's_sign": {"agree": 2, "disagree": 0}, "on_each_pair's_order": {"agree": 1, "disagree": 0}, "mean_difference": 0.1, "mean_absolute_difference_as_percent_of_the_mean_size": 5.1, "mean_absolute_difference_in_changes_between_members_as_percent_of_their_mean_size": 13.3}, "rev-vdW-DF2 against r²SCAN+rVV10": {"on_each_member's_sign": {"agree": 2, "disagree": 0}, "on_each_pair's_order": {"agree": 1, "disagree": 0}, "mean_difference": -0.615, "mean_absolute_difference_as_percent_of_the_mean_size": 28.5, "mean_absolute_difference_in_changes_between_members_as_percent_of_their_mean_size": 16.4}, "RPBE against r²SCAN+rVV10": {"on_each_member's_sign": {"agree": 1, "disagree": 1}, "on_each_pair's_order": {"agree": 1, "disagree": 0}, "mean_difference": -1.74, "mean_absolute_difference_as_percent_of_the_mean_size": 80.7, "mean_absolute_difference_in_changes_between_members_as_percent_of_their_mean_size": 31.5}}}]}